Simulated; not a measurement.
{"formula": "PtAs2", "space_group": "Pa-3", "property": "the elastic constants, and the bulk, shear and Young's moduli", "method": {"name": "small strains, starting from the crystal as relaxed in revPBE+D3", "program": "our DFT code", "run_in": "revPBE+D3", "as_run": ["Our DFT code strained the relaxed crystal, in revPBE+D3."], "in_general": "The cell is strained slightly along each independent direction, its atoms are relaxed, and the elastic constants are read from the stresses, in the ground state's own method and magnetic order. The moduli are Hill's means for a dense polycrystal at 0 K. They say how a perfect crystal gives at first, and nothing of when it yields or breaks. Our DFT code, VASP or ABINIT gives the forces and stresses, and our own scripts fit the constants to them. Outside our DFT code they also relax the atoms, and they correct VASP's stress for its cutoff."}, "notes": ["Our DFT code strained the relaxed crystal, in revPBE+D3."], "values": {"bulk_modulus_in_GPa": 159, "shear_modulus_in_GPa": 94, "Young's_modulus_in_GPa": 235}, "structure": {"cell": {"a": 5.957}, "sites": [["Pt", "4a", 0, 0, 0], ["As", "8c", 0.3831, 0.3831, 0.3831]], "relaxed_in": "revPBE+D3", "starting_structure": "a measured one from the Crystallography Open Database"}, "notes_on_the_results": {"notes": ["Elastic constants in GPa (atoms relaxed under strains of about 1%): C₁₁ = 333, C₁₂ = 71.8, C₄₄ = 74.8.", "A polycrystal, by Hill's mean: bulk modulus 159 GPa, shear modulus 93.7 GPa, Young's modulus 235 GPa, Poisson's ratio 0.25."]}, "run_times": {"this_calculation": ["Our DFT code, revPBE+D3 relaxation in a fixed cell for the elastic constants, 2 runs (12 atoms, 12×12×12 k-mesh, 4 steps): 3.1 to 3.5 min each on 16 vCPUs (Intel Xeon)."]}}